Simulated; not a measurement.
{"formula": "Tl2Cr2TiSe6", "space_group": "C2/m", "property": "magnetic ordering temperature, exchange couplings and magnons", "method": {"name": "r²SCAN+rVV10 fit to collinear orders' energies, with a classical Monte Carlo", "program": "The DFT code and UppASD 6.0.2", "known_error": "On insulators in our tests, it came within a quarter of the measured ordering temperature for 8 of 17, and was mostly too high."}, "notes": ["The couplings are from the energies of collinear orders, with the relaxed crystal held. 14 runs were made, in cells of up to 22 atoms. The k-meshes have 36 to 80 points.", "The Curie–Weiss temperature is much rougher than an ordering temperature, and can have the wrong sign where couplings compete.", "A coupling's neighbours are the number of such pairs that an atom of its first site has, on average.", "With the same couplings, quantum spins S would have mean-field and Curie–Weiss temperatures (S + 1)/S times as large as these classical ones.", "For Cr, Mn, Fe and Ni, r²SCAN's couplings are about 1.2 to 2.2 times too strong (judging by Alaei et al., arXiv:2504.15764). Classical spins order too low, which partly hides that in the temperature.", "The values leave out spin–orbit coupling.", "The remaining notes are on the crystal's structure and ground state.", "Without a U, the gap in r²SCAN+rVV10 of a compound with moments on an open d shell can be several times too narrow.", "With spin–orbit coupling a gap in r²SCAN+rVV10 is usually too narrow, so it needn't be nearer the real one than the gap without.", "r²SCAN+rVV10 can choose the wrong magnetic order, or give one to a crystal that really has none."], "caution": "Some of these results are doubtful; see the notes after them.", "structure": {"cell": {"a": 6.355, "b": 11.03, "c": 7.966, "beta": 105.31}, "sites": [["Tl", "4g", 0, 0.1641, 0], ["Cr", "4h", 0, 0.3316, 0.5], ["Ti", "2c", 0, 0, 0.5], ["Se", "4i", 0.2774, 0, 0.3152], ["Se", "8j", 0.2306, 0.1665, 0.6857]], "relaxed_in": "r²SCAN+rVV10", "starting_structure": "a calculated one from the Alexandria database"}, "values": {"curie_temperature_K": 29, "mean_field_temperature_K": 119, "curie_weiss_temperature_K": 119, "model_keeps_the_order": true, "magnon_bandwidth_meV": 38, "mean_spins_with_what_they_induce_μB": {"Cr": 3.0}, "chief_couplings": [{"pair": "Cr–Cr", "distance_Å": 3.65, "neighbours": 2, "J_meV": 9.3}, {"pair": "Cr–Cr", "distance_Å": 3.71, "neighbours": 1, "J_meV": 13.3}, {"pair": "Cr–Cr", "distance_Å": 6.36, "neighbours": 4, "J_meV": 0.8}, {"pair": "Cr–Cr", "distance_Å": 7.32, "neighbours": 1, "J_meV": -4.3}]}, "ground_state": {"method": "r²SCAN+rVV10", "program": "dft", "energy_above_hull_meV_per_atom": 11, "magnetic_order": "ferromagnetic"}, "notes_on_the_results": {"notes": ["They are fitted to E = −Σ J e·e over pairs of unit vectors, so a positive J favours parallel spins. There are 6 couplings, out to 8.0 Å, which take in those of longer bonds. Of the couplings, 2 are too small to tell from none, and taken as none. The fit has no separate term for one bond within that reach, at 7.36 Å, so its coupling is either missing or taken in by others. The fit misses the energies by 0.99 meV per spin, where those energies span 29 meV per spin. So large a misfit could hide weak couplings that matter, so the results are rough.", "All of one atom's couplings add up to: Cr +30.9 meV.", "In the model this order is stable against every small turn, so no spiral, canting or other order lies lower.", "In one direction its order has next to no stiffness, since its layers or chains are hardly coupled or since couplings cancel, and a lone layer or chain of such spins never quite orders. So the Monte Carlo's figure is only an estimate: the temperature at which the order spreads across the finite sample that was simulated, or across one of its layers. Whether and where the real crystal orders would depend on its anisotropy and on quantum fluctuations, which are left out.", "The magnons are from linear spin-wave theory without anisotropy, and some spins twist almost freely, at least in one direction, so no stiffness is given for the long waves."]}, "run_times": {"this_property": ["r²SCAN+rVV10 single point, 14 runs (spin-polarised): from 9 s to 41 s (both of those: 22 atoms, 36 k-points) on 16 vCPUs, summing to 5.5 min.", "UppASD, classical Heisenberg Monte Carlo temperature scan with the model's ground state and spin waves (2 spins and 8 couplings per cell, supercells of some thousands of spins): 26 s on 16 vCPUs (AMD EPYC).", "Together these used 95 vCPU-minutes."]}}